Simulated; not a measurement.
{"property": "core-level binding energies and their shifts (XPS)", "surface": "fluorinated monoclinic HfO₂(-111), with 18.3 F per nm²", "species": "CCTBA (dicobalt hexacarbonyl tert-butylacetylene), adsorbed whole. 1 of its O is bonded to 1 Hf of the surface. Within the slab 1 Hf–F bond opened.", "structure_from": "r²SCAN+rVV10 in our DFT code relaxed it, after a search with a learned potential. It's the lowest structure found in which the adsorbate stays whole, and its reactions, which may lead lower, weren't searched for. In that functional it lies at -0.98 eV from the clean slab and the free adsorbate.", "series": ["Core levels after adsorption of CCTBA on fluorinated crystalline oxides, changing the oxide", "Core levels after adsorption of CCTBA on monoclinic HfO₂(-111), changing how the surface is ended"], "slab": "The slab was cut from the bulk crystal, with 3 trilayers, of which the lowest is held. Some of the top layer's O were each exchanged for two F, at places that were sought with the learned potential PET-MAD and ranked in r²SCAN+rVV10. That layer is an oxyfluoride, with about a quarter of the F below the surface. Its back has the same ending, which is held too. Here its cell has 48 F, 36 Hf, 54 O, 12 C, 2 Co and 10 H in all, on 1.31 nm², which makes 0.76 of the added species per nm². The clean face is metastable, as a rearranged form of a slab of 132 atoms lies about 2.0 eV lower in r²SCAN+rVV10.", "definition": "A binding energy is the energy that takes one electron out of that atom's core shell, with the other electrons relaxed and the nuclei held, as in the main line of an X-ray photoelectron spectrum (XPS). It counts from the clean face's vacuum level, with the substrate's own lines held where they are on the clean face, as spectra are aligned in practice. A measured spectrum counts from the sample's Fermi level, and so lies several eV lower, so it's the distances between the lines here, the substrate's included, that compare with one. A shift is this line less the other, so that a positive one is a higher binding energy. Its initial-state part is the change in the depth of the shell's Kohn–Sham level without a hole, and its final-state part is the rest, which is negative where the hole is better screened. Satellites, multiplets and vibrations are left out.", "method": "Plane-wave PAW DFT in VASP 6.6.1, in r²SCAN, HSE06 and PBEsol, all on that one structure, with a cutoff of 450 eV, real-space projectors, Gaussian smearing of 0.05 eV, the Γ point, and the Coulomb kernel cut off across the vacuum. The PAW files are F, Hf_sv_GW, O, C, Co and H. Each energy is the difference of two self-consistent total energies, with and without the hole (ΔSCF). The hole is spherical and has no spin, and the rest of the core is frozen. The runs have no spin. The electron leaves the slab. Our own classical correction turns the thin slab, with a hole in every cell, into a thick solid with one hole. It treats the hole as a charge in a layered dielectric (after Komsa and Pasquarello, Phys. Rev. Lett. 110, 095505, 2013), whose permittivity is the slab's own answer to a field in r²SCAN. With a hole the bands' fillings are held, with few or no empty bands, so VASP's warnings of too few bands and of their order are expected. The energy is minimised until a step gains under 3 meV, or for at most 16 steps (twice, if those still gain over 30), in PBEsol from the ground state's orbitals, and then in each other functional from the last one's. That aims at the state which grows out of the ground state, though where the hole pulls an empty level down, electrons can drift into it. Charges are Bader's, from critic2, and count the hole's own. They're only a rough guide to a shift, since a hole makes its atom's basin swell, and the border between two atoms of one element moves easily. So a species' gain of Bader electrons overstates what the hole draws from the slab, most of all where its atom is bonded to the surface. A bond here is a distance within about 0.4 Å of the sum of two covalent radii.", "scale": "The calculation gives only differences, so each functional is made to match one measured line of each element, which no shift depends on: Co 2p3/2 at 778.06 eV from the Fermi level in CoTe₂ (as given by Shelke et al., 2025), with HSE06 made to match r²SCAN on CoCp(CO)2 gas instead; O 1s at 539.9 eV in H2O gas (as given by Ozaki et al., 2016); C 1s at 290.84 eV in CH4 gas (as given by Wang and Chong, 2025); Hf 4f7/2 at 14.2 eV from the Fermi level in hafnium (as given by the X-Ray Data Booklet), with HSE06 made to match r²SCAN on HfCl4 gas instead; F 1s at 694.31 eV in HF gas (as given by Beach, 1985). ", "known_errors": "Our lab check was on OH, water and small molecules on oxides, half of them on TiO₂. r²SCAN missed 14 measured shifts between two lines of one element in one sample by 0.30 eV on average, or 11% of their mean size (HSE06 by 0.31 eV and PBEsol by 0.29 eV), and by 1.1 at most, and had the right sign in 14 of the 14 of 0.2 eV or more. It missed 4 distances between lines of unlike elements by 0.34 eV on average, or 0.16% (HSE06 by 0.26 eV and PBEsol by 0.53 eV), and by 0.5 at most. That met our own marks. It had no case like this one, with such a species on this sort of substrate, so these values' errors may be larger. A transition metal's own line in a compound is less sure: r²SCAN missed 6 measured shifts of Ti, Cr, Fe and Co between gases by 0.45 eV on average, or 18% (HSE06 by 0.30 eV). The scale of Co and Hf is set in a metallic crystal, and carries over to other materials less well. On such scales r²SCAN's binding energies of gases were off from measurements by -0.1 to +0.1 eV for Sn, -1.2 to -0.3 eV for Ti, -1.1 to -0.3 eV for Cr, +0.3 to +0.4 eV for Fe and +0.2 to +0.9 eV for Co (at most 0.3%), and no other element was tested. A distance between such a line and another element's has that error too, and shifts between like compounds should be surer. On the molecules by which we chose the PAW files, r²SCAN's shifts differed on average from those of all-electron PySCF, whose whole core relaxes, by 0.04 eV for Co (5%; 2 molecules; 0.17 eV in the final-state part alone), 0.03 eV for O (2%; 8 molecules; 0.05 eV in the final-state part alone), 0.05 eV for C (1%; 10 molecules; 0.03 eV in the final-state part alone), 0.04 eV for Hf (2%; 3 molecules; 0.25 eV in the final-state part alone) and 0.03 eV for F (3%; 8 molecules; 0.01 eV in the final-state part alone). In tests on a few insulators and semiconductors, a line moved by 0.03 eV on average and 0.16 at most with the holes twice as far apart, at the same coverage (21 holes, in PBEsol); by 0.03 eV on average and 0.10 at most with a thicker slab (9 holes, in PBEsol); by 0.01 eV on average and 0.08 at most with a finer k-mesh (15 holes, in PBEsol); by 0.03 eV on average and 0.13 at most with a cutoff of 600 eV and exact projectors (9 holes, in r²SCAN). Between our thin slabs of one compound, the distance of the substrate's own lines from each other varies by up to about 0.4 eV (0.7 in SrTiO₃). No shift of a surface species from a free molecule was checked against measurements, and such a one also has the error of the face's vacuum level. The lines are for this coverage, and include the field of the species in the other cells. In three PBEsol tests outside metals, a quarter of the coverage moved a line by 0.14 to 0.37 eV, or 14 to 27% of the species' change to the vacuum level. A line also depends on its structure: bonds 0.02 Å shorter moved one molecule's Hf 4f by 0.22 eV.", "substrate": {"about": "Its own lines are of a hole on one atom near the clean slab's middle, which is only 5 Å under its outermost atoms, moved by their initial-state shifts to the mean of that element's atoms there.", "binding_energy_eV": {"Hf 4f7/2": {"r²SCAN": 23.8, "HSE06": 23.9, "PBEsol": 23.3}, "O 1s": {"r²SCAN": 537.84, "HSE06": 537.95, "PBEsol": 537.83}}, "standard_deviation_of_those_atoms'_levels_in_r²SCAN_eV": {"Hf": 0.08, "O": 0.21}, "electronic_permittivity_in_the_slab's_middle_in_r²SCAN": 4.4, "change_of_the_vacuum_level_from_the_clean_face's_in_r²SCAN_eV": -0.99}, "lines": [{"line": "Co 2p3/2", "atom": "Co1", "which_is": "Co in CCTBA, bonded to 5 C and Co", "atoms_like_it_with_itself": 2, "bond_lengths_ang": {"C": [1.75, 1.79, 1.79, 1.94, 1.96], "Co": [2.43]}, "height_over_the_clean_face's_outermost_heavy_atom_ang": 3.3, "binding_energy_eV": {"r²SCAN": 786.89, "HSE06": 786.71, "PBEsol": 786.82}, "shifts": [{"from": "free CCTBA's Co bonded to 5 C and Co", "eV": {"r²SCAN": 0.02, "HSE06": 0.05, "PBEsol": -0.04}, "initial-state_part_in_r²SCAN_eV": 0.8, "final-state_part_in_r²SCAN_eV": -0.78}], "in_r²SCAN": {"bader_charge_without_and_with_the_hole_e": [0.56, 0.4], "species'_gain_of_bader_electrons_with_the_hole": 0.05, "range_of_the_like_atoms'_initial-state_shifts_from_this_one_eV": [0.0, 0.09], "correction_for_the_hole's_images_already_included_eV": 3.11}}, {"line": "O 1s", "atom": "O2", "which_is": "O in CCTBA, bonded to C, and to Hf of the surface", "atoms_like_it_with_itself": 1, "bond_lengths_ang": {"C": [1.17], "surface Hf": [2.42]}, "height_over_the_clean_face's_outermost_heavy_atom_ang": 0.1, "binding_energy_eV": {"r²SCAN": 539.66, "HSE06": 539.58, "PBEsol": 539.63}, "shifts": [{"from": "the substrate's own line", "eV": {"r²SCAN": 1.83, "HSE06": 1.63, "PBEsol": 1.8}, "initial-state_part_in_r²SCAN_eV": 1.41, "final-state_part_in_r²SCAN_eV": 0.42}, {"from": "free CCTBA's O bonded to C", "eV": {"r²SCAN": 0.2, "HSE06": 0.12, "PBEsol": 0.14}, "initial-state_part_in_r²SCAN_eV": 1.31, "final-state_part_in_r²SCAN_eV": -1.11}], "in_r²SCAN": {"bader_charge_without_and_with_the_hole_e": [-1.24, -0.76], "species'_gain_of_bader_electrons_with_the_hole": 0.08, "correction_for_the_hole's_images_already_included_eV": 3.0}}, {"line": "C 1s", "atom": "C3", "which_is": "C in CCTBA, bonded to O and Co", "atoms_like_it_with_itself": 5, "bond_lengths_ang": {"O": [1.14], "Co": [1.8]}, "height_over_the_clean_face's_outermost_heavy_atom_ang": 1.8, "doubt": "Its energy was slow to settle, probably as electrons drifted into a level that the hole pulls down. So every functional's value may include some or all of that transfer, and a measured line may be split, or lie higher. ", "binding_energy_eV": {"r²SCAN": 293.2, "HSE06": 293.55, "PBEsol": 293.16}, "shifts": [{"from": "free CCTBA's C bonded to O and Co", "eV": {"r²SCAN": 0.05, "HSE06": 0.05, "PBEsol": 0.0}, "initial-state_part_in_r²SCAN_eV": 0.79, "final-state_part_in_r²SCAN_eV": -0.74}], "in_r²SCAN": {"bader_charge_without_and_with_the_hole_e": [1.04, 0.48], "species'_gain_of_bader_electrons_with_the_hole": 0.05, "range_of_the_like_atoms'_initial-state_shifts_from_this_one_eV": [-0.08, 0.25], "correction_for_the_hole's_images_already_included_eV": 3.06}}, {"line": "C 1s", "atom": "C4", "which_is": "C in CCTBA, bonded to O and Co", "atoms_like_it_with_itself": 1, "bond_lengths_ang": {"O": [1.17], "Co": [1.72]}, "height_over_the_clean_face's_outermost_heavy_atom_ang": 1.0, "doubt": "Its energy was slow to settle, probably as electrons drifted into a level that the hole pulls down. So every functional's value may include some or all of that transfer, and a measured line may be split, or lie higher. ", "binding_energy_eV": {"r²SCAN": 293.25, "HSE06": 293.56, "PBEsol": 293.22}, "shifts": [{"from": "free CCTBA's C bonded to O and Co", "eV": {"r²SCAN": 0.1, "HSE06": 0.05, "PBEsol": 0.05}, "initial-state_part_in_r²SCAN_eV": 1.39, "final-state_part_in_r²SCAN_eV": -1.29}], "in_r²SCAN": {"bader_charge_without_and_with_the_hole_e": [0.94, 0.37], "species'_gain_of_bader_electrons_with_the_hole": 0.07, "correction_for_the_hole's_images_already_included_eV": 3.06}}, {"line": "O 1s", "atom": "O5", "which_is": "O in CCTBA, bonded to C", "atoms_like_it_with_itself": 5, "bond_lengths_ang": {"C": [1.14]}, "height_over_the_clean_face's_outermost_heavy_atom_ang": 1.6, "binding_energy_eV": {"r²SCAN": 539.48, "HSE06": 539.46, "PBEsol": 539.44}, "shifts": [{"from": "the substrate's own line", "eV": {"r²SCAN": 1.64, "HSE06": 1.51, "PBEsol": 1.61}, "initial-state_part_in_r²SCAN_eV": 0.89, "final-state_part_in_r²SCAN_eV": 0.75}, {"from": "free CCTBA's O bonded to C", "eV": {"r²SCAN": -0.05, "HSE06": -0.06, "PBEsol": -0.12}, "initial-state_part_in_r²SCAN_eV": 0.73, "final-state_part_in_r²SCAN_eV": -0.78}], "in_r²SCAN": {"bader_charge_without_and_with_the_hole_e": [-1.14, -0.68], "species'_gain_of_bader_electrons_with_the_hole": 0.05, "range_of_the_like_atoms'_initial-state_shifts_from_this_one_eV": [-0.06, 0.15], "correction_for_the_hole's_images_already_included_eV": 3.04}}, {"line": "C 1s", "atom": "C6", "which_is": "C in CCTBA, bonded to 2 C and 2 Co", "atoms_like_it_with_itself": 1, "bond_lengths_ang": {"C": [1.34, 1.5], "Co": [1.96, 1.98]}, "height_over_the_clean_face's_outermost_heavy_atom_ang": 3.9, "binding_energy_eV": {"r²SCAN": 290.47, "HSE06": 290.43, "PBEsol": 290.64}, "shifts": [{"from": "free CCTBA's C bonded to 2 C and 2 Co", "eV": {"r²SCAN": 0.14, "HSE06": 0.15, "PBEsol": 0.08}, "initial-state_part_in_r²SCAN_eV": 0.88, "final-state_part_in_r²SCAN_eV": -0.74}], "in_r²SCAN": {"bader_charge_without_and_with_the_hole_e": [-0.22, -1.16], "species'_gain_of_bader_electrons_with_the_hole": 0.05, "correction_for_the_hole's_images_already_included_eV": 3.12}}, {"line": "C 1s", "atom": "C7", "which_is": "C in CCTBA, bonded to H, C and 2 Co", "atoms_like_it_with_itself": 1, "bond_lengths_ang": {"H": [1.08], "C": [1.34], "Co": [1.94, 1.96]}, "height_over_the_clean_face's_outermost_heavy_atom_ang": 4.2, "binding_energy_eV": {"r²SCAN": 290.3, "HSE06": 290.23, "PBEsol": 290.42}, "shifts": [{"from": "free CCTBA's C bonded to H, C and 2 Co", "eV": {"r²SCAN": 0.11, "HSE06": 0.11, "PBEsol": 0.05}, "initial-state_part_in_r²SCAN_eV": 0.86, "final-state_part_in_r²SCAN_eV": -0.75}], "in_r²SCAN": {"bader_charge_without_and_with_the_hole_e": [-0.38, -1.22], "species'_gain_of_bader_electrons_with_the_hole": 0.05, "correction_for_the_hole's_images_already_included_eV": 3.13}}, {"line": "C 1s", "atom": "C8", "which_is": "C in CCTBA, bonded to 3 H and C", "atoms_like_it_with_itself": 3, "bond_lengths_ang": {"H": [1.09, 1.09, 1.09], "C": [1.54]}, "height_over_the_clean_face's_outermost_heavy_atom_ang": 5.1, "binding_energy_eV": {"r²SCAN": 290.67, "HSE06": 290.63, "PBEsol": 290.64}, "shifts": [{"from": "free CCTBA's C bonded to 3 H and C", "eV": {"r²SCAN": 0.2, "HSE06": 0.2, "PBEsol": 0.15}, "initial-state_part_in_r²SCAN_eV": 0.78, "final-state_part_in_r²SCAN_eV": -0.58}], "in_r²SCAN": {"bader_charge_without_and_with_the_hole_e": [0.03, -1.06], "species'_gain_of_bader_electrons_with_the_hole": 0.04, "range_of_the_like_atoms'_initial-state_shifts_from_this_one_eV": [-0.17, 0.07], "correction_for_the_hole's_images_already_included_eV": 3.3}}, {"line": "C 1s", "atom": "C9", "which_is": "C in CCTBA, bonded to 4 C", "atoms_like_it_with_itself": 1, "bond_lengths_ang": {"C": [1.5, 1.53, 1.54, 1.54]}, "height_over_the_clean_face's_outermost_heavy_atom_ang": 4.4, "binding_energy_eV": {"r²SCAN": 291.33, "HSE06": 291.32, "PBEsol": 291.4}, "shifts": [{"from": "free CCTBA's C bonded to 4 C", "eV": {"r²SCAN": 0.14, "HSE06": 0.15, "PBEsol": 0.09}, "initial-state_part_in_r²SCAN_eV": 0.79, "final-state_part_in_r²SCAN_eV": -0.65}], "in_r²SCAN": {"bader_charge_without_and_with_the_hole_e": [0.15, -0.99], "species'_gain_of_bader_electrons_with_the_hole": 0.04, "correction_for_the_hole's_images_already_included_eV": 3.23}}, {"line": "Hf 4f7/2", "atom": "Hf10", "which_is": "surface Hf bonded to 3 O and 4 F, and to O of the species", "atoms_like_it_with_itself": 1, "bond_lengths_ang": {"O": [1.95, 2.02, 2.26], "F": [2.04, 2.06, 2.12, 2.38], "species O": [2.42]}, "height_over_the_clean_face's_outermost_heavy_atom_ang": -2.2, "doubt": "Its energy was slow to settle, probably as electrons drifted into a level that the hole pulls down. So every functional's value may include some or all of that transfer, and a measured line may be split, or lie higher. ", "binding_energy_eV": {"r²SCAN": 24.69, "HSE06": 24.85, "PBEsol": 24.27}, "shifts": [{"from": "the substrate's own line", "eV": {"r²SCAN": 0.89, "HSE06": 0.95, "PBEsol": 0.97}, "initial-state_part_in_r²SCAN_eV": 0.82, "final-state_part_in_r²SCAN_eV": 0.07}], "in_r²SCAN": {"bader_charge_without_and_with_the_hole_e": [2.72, 2.83], "correction_for_the_hole's_images_already_included_eV": 2.76}}, {"line": "F 1s", "atom": "F11", "which_is": "surface F bonded to Hf", "atoms_like_it_with_itself": 1, "bond_lengths_ang": {"Hf": [1.91]}, "height_over_the_clean_face's_outermost_heavy_atom_ang": -0.5, "binding_energy_eV": {"r²SCAN": 691.07, "HSE06": 691.07, "PBEsol": 690.97}, "in_r²SCAN": {"bader_charge_without_and_with_the_hole_e": [-0.68, 0.04], "correction_for_the_hole's_images_already_included_eV": 2.69}}, {"line": "Hf 4f7/2", "atom": "Hf12", "which_is": "surface Hf bonded to 4 F and 4 O", "atoms_like_it_with_itself": 1, "bond_lengths_ang": {"F": [1.89, 2.08, 2.19, 2.24], "O": [2.1, 2.14, 2.25, 2.39]}, "height_over_the_clean_face's_outermost_heavy_atom_ang": -2.2, "doubt": "Its energy was slow to settle, probably as electrons drifted into a level that the hole pulls down. So every functional's value may include some or all of that transfer, and a measured line may be split, or lie higher. ", "binding_energy_eV": {"r²SCAN": 24.72, "HSE06": 24.83, "PBEsol": 24.16}, "shifts": [{"from": "the substrate's own line", "eV": {"r²SCAN": 0.92, "HSE06": 0.93, "PBEsol": 0.86}, "initial-state_part_in_r²SCAN_eV": 0.63, "final-state_part_in_r²SCAN_eV": 0.29}], "in_r²SCAN": {"bader_charge_without_and_with_the_hole_e": [2.73, 2.92], "correction_for_the_hole's_images_already_included_eV": 2.62}}], "agreement_of_the_functionals": {"shifts_whose_sign_they_agree_on": 6, "shifts_whose_sign_they_disagree_on": 0, "other_shifts_within_0.1_eV_of_zero_in_one_or_more": 7, "their_mean_span": "0.08 eV, or 17% of the shifts' mean size"}, "clean_face's_top_atoms'_binding_energies_in_r²SCAN_eV": ["F bonded to Hf, 0.0 Å deep: 690.96", "Hf bonded to 5 F and 3 O, 1.8 Å deep: 24.59", "O bonded to 3 Hf, 1.9 Å deep: 538.40", "F bonded to 2 Hf, 0.9 Å deep: 692.22", "F bonded to 3 Hf, 1.4 Å deep: 693.89", "Hf bonded to 5 F and 4 O, 2.1 Å deep: 25.17", "Hf bonded to 3 O and 4 F, 2.2 Å deep: 24.73", "Hf bonded to 3 F and 4 O, 2.7 Å deep: 24.60"], "structure": {"about": "In Å, with z along the outward normal. The atoms with lines are numbered, and the rest of the species and the slab's nearest atoms follow.", "cell_ang": [[11.87, 0.0, 0.0], [-4.945, 11.033, 0.0], [0.0, 0.0, 28.0]], "atoms": ["Co1 0.00 0.00 0.00", "O2 0.22 2.23 -3.17", "C3 -2.90 0.43 -1.50", "C4 -0.52 1.93 -2.32", "O5 -3.76 -0.27 -1.76", "C6 -0.44 1.82 0.58", "C7 -1.45 0.98 0.85", "C8 -0.68 3.95 1.80", "C9 0.32 2.99 1.12", "Hf10 0.91 1.99 -5.47", "F11 -3.92 5.53 -3.78", "Hf12 -1.56 4.31 -5.55", "C 1.31 2.48 2.17", "C 1.07 3.73 0.02", "C 1.55 0.31 -0.85", "O 2.56 0.52 -1.33", "C -0.67 -1.46 -0.79", "O -1.11 -2.38 -1.30", "C 0.60 -0.74 1.46", "O 0.97 -1.22 2.43", "Co -1.58 1.55 -1.02", "C -2.54 3.03 -0.98", "O -3.14 4.00 -0.98", "H 1.83 3.32 2.63", "H 2.06 1.83 1.71", "H 0.81 1.92 2.96", "H -1.22 3.44 2.60", "H -0.14 4.79 2.23", "H -1.40 4.34 1.09", "H 1.75 3.06 -0.51", "H 0.38 4.16 -0.71", "H 1.66 4.54 0.44", "H -2.19 0.73 1.60", "F -2.03 3.45 -3.92", "Hf -4.82 5.70 -5.46", "O 0.48 3.88 -5.29", "O 0.84 1.56 -7.44", "F 2.40 1.49 -4.17", "F -0.27 0.42 -4.88", "F -0.81 5.73 -4.23", "F 2.84 2.47 -6.22", "O -1.20 2.31 -6.22", "F -2.77 6.08 -5.95", "F -3.72 3.72 -5.71", "O -1.95 4.30 -7.76", "F 1.97 -0.12 -5.83", "O -0.32 6.10 -6.53", "F -6.02 4.18 -4.74", "O -5.24 7.61 -5.16", "F -4.08 9.88 -3.31", "F -3.20 0.91 -4.43", "F 2.82 8.95 -4.13", "F -4.67 2.51 -3.26", "F -2.57 8.28 -4.44", "F -1.63 -1.48 -4.25", "F 3.95 -0.58 -3.91", "Hf 1.28 5.72 -5.07"]}, "run_times": ["the ground state of a slab in VASP, in PBEsol and then r²SCAN and then HSE06, with its answer to a field (162 atoms): 5,618 s on 16 vCPUs (Intel Xeon).", "a core hole of a slab in VASP, in PBEsol and then r²SCAN and then HSE06, 12 runs (162 atoms): 3,357 to 6,185 s each on 16 vCPUs (AMD EPYC, Intel Xeon)."]}